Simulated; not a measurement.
{"formula": "Ba3Zn2Sn3", "space_group": "Cmcm", "property": "Mössbauer parameters", "of": {"nucleus": "119Sn"}, "method": {"name": "r²SCAN", "program": "dft", "known_error": "In our tests its isomer shifts missed 27 measured ones by 0.12 mm/s on average, and its splittings were typically a quarter off, and too large for tin(II)."}, "notes": ["The parameters are for atoms at rest. Velocities are for the γ ray of 23.87 keV. The splitting has the sign of eQVzz, for the excited level's tabulated quadrupole moment Q of −132 mb (Stone, IAEA, INDC(NDS)-0833, 2021). A site's number counts its element's sites in the structure's order.", "The isomer shift is against CaSnO₃ or SnO₂, from the density at the nucleus by a straight line that is fitted to the measured shifts of 27 sites. How well it ranks similar crystals hasn't been tested.", "Spin–orbit coupling is left out, which can move the gradients at and beside Sn. In our tests it moved some heavy elements' by next to nothing, and Bi's in Bi₂Se₃ by over half."], "structure": {"cell": {"a": 5.161, "b": 11.826, "c": 16.581}, "sites": [["Ba", "4c", 0, 0.1158, 0.25], ["Ba", "8f", 0, 0.4019, 0.1084], ["Zn", "8f", 0, 0.2918, 0.5944], ["Sn", "4c", 0, 0.8099, 0.25], ["Sn", "8f", 0, 0.1185, 0.033]], "relaxed_in": "r²SCAN", "starting_structure": "a guess, made by putting other elements into a known structure and scaling its cell"}, "values": {"sites": {"Sn1": {"isomer_shift_mm_per_s": 1.94, "quadrupole_splitting_mm_per_s": 1.37, "Vzz_1e21_V_per_m2": -15.7, "asymmetry": 0.59, "Vzz_axis": "along a"}, "Sn2": {"isomer_shift_mm_per_s": 2.04, "quadrupole_splitting_mm_per_s": -1.13, "Vzz_1e21_V_per_m2": 12.7, "asymmetry": 0.69, "Vzz_axis": "towards a neighbouring Sn"}}, "mean_isomer_shift_mm_per_s": 2.01}, "ground_state": {"method": "r²SCAN", "program": "dft", "energy_above_hull_meV_per_atom": 59, "magnetic_order": "none"}, "notes_on_the_results": {"notes": ["By Löwdin's projections, Sn1's valence shell holds 1.43 s and 3.38 p electrons, of which the p orbital along the axis of Vzz holds 1.18 electrons, and the two across it 1.10 each on average; Sn2's valence shell holds 1.47 s and 3.19 p electrons, of which the p orbital along the axis of Vzz holds 0.88 electrons, and the two across it 1.16 each on average. These counts move charge from anions to cations, so they compare only between sites with like neighbours, and to about 0.03 electron. In our tests such counts followed large changes of a gradient, but not always those of about 10%. In a few test crystals an s electron was worth about +3.6 mm/s of shift, and a p electron −0.4."]}, "run_times": {"this_property": ["r²SCAN single point with electric field gradients, 2 runs (16 atoms): 29 s (225 k-points) and 41 s (480 k-points) on 16 vCPUs (Intel Xeon).", "r²SCAN single point (16 atoms, 225 k-points): 46 s on 16 vCPUs (Intel Xeon).", "Together these used 31 vCPU-minutes."]}}